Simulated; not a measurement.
{"formula": "MnPtCuGa", "space_group": "F-43m", "property": "magnetic ground state among collinear orders", "method": {"name": "r²SCAN", "program": "dft", "known_error": "On metals of V to Ni other than oxides and halides in our tests, it told rightly whether a magnet has a net moment or is an antiferromagnet in 82 of 96, made strong magnets' net moments 14% too large on average, and gave moments to 13 of 22 that have no magnetic order. Its competing phases and elements may have used any of our builds. Put on one zero, their energies agreed within 0.13 meV per atom in nine of ten, but about one magnetic run in fifty ended in another state."}, "notes": ["The moments are spins alone, and a site's is that within a sphere whose radius is about 0.4 of its atom's shortest bond.", "The values with spin–orbit coupling rest on a further run, with no atom moved and the spins started along c. All the others leave it out.", "The polarisation is averaged over about 0.1 eV.", "Moments that are too large can reverse the polarisation's sign, as they do in iron.", "In our tests r²SCAN made most magnetic metals' net moments too large, a few by over half. A weak moment can be several times too large, and even a large one may not be real."], "caution": "Some of these results are doubtful; see the notes after them.", "values": {"magnetic_order": "ferromagnetic", "kind_of_order_is_decided_in_this_method": true, "net_moment_μB_per_formula_unit": 3.89, "magnetisation_T": 0.82, "site_moments_μB": {"Mn": 3.85, "Pt": 0.1, "Ga": -0.07}, "spin_polarisation_at_fermi_level_percent": 3, "with_spin_orbit": {"sizes_of_spin_moments_μB": {"Mn": 3.85}, "net_spin_moment_μB_per_formula_unit": 3.89}, "without_it_on_the_same_k_points": {"sizes_of_spin_moments_μB": {"Mn": 3.85}, "net_spin_moment_μB_per_formula_unit": 3.9}, "list_of_orders": [{"order": "parallel spins", "energy_meV_per_magnetic_atom": 0}, {"order": "spins opposed in 1/4 of the Mn–Mn pairs at 4.27 Å and half at 6.04 Å", "energy_meV_per_magnetic_atom": 51}, {"order": "spins opposed in half of the Mn–Mn pairs at 4.27 Å and all at 6.04 Å", "energy_meV_per_magnetic_atom": 108}, {"order": "spins opposed in 2/3 of the Mn–Mn pairs at 4.27 Å and 1/3 at 6.04 Å", "energy_meV_per_magnetic_atom": 117}]}, "structure": {"cell": {"a": 6.042}, "sites": [["Mn", "4a", 0, 0, 0], ["Pt", "4b", 0.5, 0.5, 0.5], ["Cu", "4c", 0.25, 0.25, 0.25], ["Ga", "4d", 0.75, 0.75, 0.75]], "relaxed_in": "r²SCAN", "starting_structure": "a calculated one from the Open Quantum Materials Database"}, "ground_state": {"method": "r²SCAN", "program": "dft", "energy_above_hull_meV_per_atom": 86}, "notes_on_the_results": {"notes": ["By their coarse meshes of k-points, the list's energies can be several meV off.", "This is the lowest state found from five collinear starts. The list's distances and energies, per Mn, are from rougher runs with fewer k-points, on the structure relaxed from parallel spins. With the two compared states relaxed and with the full k-points, the best other state of short period (spins opposed in half of the pairs at 4.27 Å and all at 6.04 Å) lies 107 meV per Mn higher. An order that turns over less often, as with two layers up and two down, or unevenly, as with one spin in four, lies closer to parallel spins, at +51 meV per Mn in the rougher runs, but isn't counted as the best other state. The list leaves out further states, from +156 up."]}}